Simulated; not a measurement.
{"formula": "NaAlSe2", "space_group": "I4/mcm", "property": "phonon spectrum", "method": {"name": "harmonic phonons by finite displacements in r²SCAN", "program": "The DFT code for the forces and phonopy 4.13 for the interpolation, with our own scripts for the force constants and sums", "known_error": "In our tests of r²SCAN on insulators without moments, the highest optical frequency at Γ, without any longitudinal shift, was typically 1.3% from the measured one (91 crystals) and the entropy at 298 K 1.2% (62), with nine in ten within about 6 and 4%, but one soft polar mode was 30% too low."}, "notes": ["The force constants are from frozen waves at 4 distinct wavevectors, on a superlattice that is at least 12 Å across. One further wave was calculated apart, and the interpolation doesn't use it.", "The LO–TO splitting is from Born charges and ε∞ found by perturbation theory with r²SCAN.", "The sums over the modes are given whether or not the crystal survives to each temperature, and leave out anharmonicity and thermal expansion.", "An instability between the calculated wavevectors could be missed, as could a weak one to a uniform strain.", "The Debye temperature is that of a Debye spectrum with the same mean frequency, and can lie far from the usual one, which rests on the sound waves.", "A negative frequency is an imaginary one.", "Wavevectors q are in the reciprocal axes of the conventional cell. After ≡ comes the shortest equivalent one.", "The remaining notes are on the crystal's structure and ground state.", "A real form can lie above another if it is made at high pressure or temperature. DFT can also misrank two forms, as r²SCAN puts rutile above anatase, and hcp Co above bcc.", "The gap in r²SCAN is typically 20 to 30% too narrow, by our tests."], "caution": "Some of these results are doubtful; see the notes after them.", "structure": {"cell": {"a": 7.64, "c": 6.339}, "sites": [["Na", "4a", 0, 0, 0.25], ["Al", "4b", 0, 0.5, 0.25], ["Se", "8h", 0.1681, 0.6681, 0]], "relaxed_in": "r²SCAN", "starting_structure": "a calculated one from the Materials Project"}, "values": {"has_imaginary_modes": false, "highest_frequency_cm-1": 441, "optical_frequencies_at_gamma_cm-1": [63, 63, 66, 87, 87, 97, 97, 123, 123, 128, 128, 174, 175, 180, 212, 292, 292, 329, 356, 356, 411], "frequencies_at_zone_boundary_cm-1": {"q = (1/2, 1/2, 0)": [40, 52, 60, 60, 65, 69, 81, 88, 104, 109, 113, 126, 127, 139, 174, 182, 185, 213, 292, 293, 330, 360, 387, 425], "q = (0, 0, 1) ≡ (1, 0, 0)": [44, 59, 59, 63, 73, 73, 74, 96, 96, 110, 110, 115, 122, 122, 167, 189, 194, 213, 292, 292, 332, 394, 394, 441], "q = (1/2, 0, 1/2)": [53, 53, 73, 73, 82, 82, 94, 94, 104, 104, 119, 119, 135, 135, 142, 142, 205, 205, 297, 297, 372, 372, 395, 395]}, "dispersion_cm-1": {"(ζ, 0, 0)": {"ζ = 0": [0, 0, 0, 63, 63, 66, 87, 87, 97, 118, 123, 123, 128, 152, 175, 175, 180, 212, 292, 292, 329, 356, 388, 411], "ζ = 1/4*": [22, 25, 33, 63, 64, 69, 83, 92, 101, 115, 117, 121, 125, 147, 174, 179, 182, 212, 292, 292, 330, 360, 387, 415], "ζ = 1/2*": [41, 41, 60, 63, 69, 72, 75, 100, 106, 109, 109, 116, 118, 136, 170, 185, 188, 213, 292, 292, 331, 372, 387, 425], "ζ = 3/4*": [46, 51, 61, 66, 72, 74, 77, 96, 100, 108, 110, 113, 120, 125, 168, 188, 193, 213, 292, 292, 331, 387, 391, 436], "ζ = 1": [44, 59, 59, 63, 73, 73, 74, 96, 96, 110, 110, 115, 122, 122, 167, 189, 194, 213, 292, 292, 332, 394, 394, 441]}, "(ζ, ζ, 0)": {"ζ = 0": [0, 0, 0, 63, 63, 66, 87, 87, 97, 118, 123, 123, 128, 152, 175, 175, 180, 212, 292, 292, 329, 356, 388, 411], "ζ = 1/8*": [-7, 18, 30, 62, 64, 68, 85, 88, 98, 117, 119, 124, 128, 151, 175, 177, 181, 212, 292, 293, 330, 357, 388, 413], "ζ = 1/4*": [12, 33, 56, 63, 66, 69, 78, 89, 103, 110, 115, 125, 127, 147, 175, 180, 182, 212, 292, 293, 330, 358, 387, 418], "ζ = 3/8*": [30, 44, 64, 67, 68, 68, 74, 88, 105, 107, 113, 126, 127, 142, 174, 182, 184, 213, 292, 293, 330, 360, 387, 423], "ζ = 1/2": [40, 52, 60, 60, 65, 69, 81, 88, 104, 109, 113, 126, 127, 139, 174, 182, 185, 213, 292, 293, 330, 360, 387, 425]}, "(0, 0, ζ)": {"ζ = 0": [0, 0, 0, 63, 63, 87, 87, 88, 97, 97, 123, 123, 128, 128, 175, 175, 180, 212, 292, 292, 356, 356, 402, 411], "ζ = 1/4*": [-14, -14, 67, 69, 69, 82, 91, 97, 97, 108, 108, 109, 138, 138, 142, 168, 197, 209, 295, 295, 363, 363, 402, 405], "ζ = 1/2*": [19, 19, 69, 74, 74, 90, 90, 100, 106, 106, 106, 124, 135, 140, 140, 147, 201, 209, 298, 298, 376, 377, 377, 416], "ζ = 3/4*": [48, 48, 53, 71, 71, 81, 89, 89, 90, 111, 114, 114, 129, 129, 158, 179, 194, 213, 296, 296, 346, 389, 389, 432], "ζ = 1": [44, 59, 59, 63, 73, 73, 74, 96, 96, 110, 110, 115, 122, 122, 167, 189, 194, 213, 292, 292, 332, 394, 394, 441]}}, "density_of_states": {"bin_width_cm-1": 25, "percent_of_modes": [1, 4, 14, 16, 16, 10, 4, 5, 5, 0, 0, 8, 0, 2, 5, 6, 3, 1]}, "mean_frequency_cm-1": 171, "mean_frequency_by_element_cm-1": {"Na": 101, "Al": 310, "Se": 136}, "debye_temperature_of_the_mean_frequency_K": 328, "widest_gap_cm-1": 79, "branch_groups": [{"branches": 18, "range_cm-1": [0, 213], "kinetic_energy_percent": {"Se": 61, "Na": 33}}, {"branches": 2, "range_cm-1": [292, 298], "kinetic_energy_percent": {"Al": 82, "Se": 18}}, {"branches": 4, "range_cm-1": [329, 441], "kinetic_energy_percent": {"Al": 84, "Se": 16}}], "zero_point_energy_meV_per_atom": 31.8, "vibrational_free_energy_meV_per_atom": {"50 K": 31, "100 K": 26, "200 K": 4, "298 K": -29, "600 K": -172, "1000 K": -420}, "vibrational_entropy_J_per_K_mol_atoms": {"50 K": 5.5, "100 K": 14.3, "200 K": 27.4, "298 K": 36.4, "600 K": 53.1, "1000 K": 65.7}, "isochoric_heat_capacity_J_per_K_mol_atoms": {"50 K": 9.3, "100 K": 16.1, "200 K": 21.4, "298 K": 23.1, "600 K": 24.5, "1000 K": 24.8}, "isochoric_specific_heat_at_298_K_J_per_g_K": 0.445, "mean_on_site_force_constant_N_per_m": {"Na": 17, "Al": 170, "Se": 117}, "rms_displacement_along_one_axis_at_298_K_Å": null, "rms_displacement_along_one_axis_at_0_K_Å": null, "rms_displacement_by_axis_at_298_K_Å": null}, "ground_state": {"method": "r²SCAN", "program": "dft", "energy_above_hull_meV_per_atom": 24, "magnetic_order": "none"}, "notes_on_the_results": {"notes": ["No mode is imaginary at the wavevectors that were calculated. Between them the interpolation dips to 14i cm⁻¹ in a few modes, which is probably its own error. Calculated directly at q = (0, 0, 1/3), where it gave 14i, the lowest mode is 33 cm⁻¹. At its other dips, calculated directly, the lowest mode is 10 cm⁻¹ at q = (1/6, 1/6, 0).", "The optical frequencies at Γ are without the shift of the longitudinal modes, which takes none above the highest.", "The zone's boundary is listed only where a wave doubles the cell. The softest mode there has 87% of its kinetic energy on Se and 13% on Al, and moves the atoms mostly perpendicular to c.", "The displacements are unsettled and may be far off, and the sums at 50 to 200 K are less sure than the rest, since they rest on the longest waves, which the interpolation makes too soft.", "The dispersion's lines are in the reciprocal axes of the conventional cell, and run from Γ up to the wave that doubles the primitive cell. A point with * is interpolated, which is least sure for the lowest branches, and can make a real mode imaginary. At ζ = 0 the longitudinal modes have their shift for that direction. Here the interpolation may well make the lowest modes too soft.", "The remaining notes are on the crystal's structure and ground state.", "The crystal lies 24 meV per atom above another structure of this formula, one from our own calculations in space group I-42d."]}, "run_times": {"this_property": ["r²SCAN single point, 9 runs (8 atoms): from 8 s (96 k-points) to 22 s (128 k-points) on 4 vCPUs (AMD EPYC), summing to 2.5 min.", "r²SCAN single point, 19 runs: from 12 s (16 atoms, 64 k-points) to 35 s (48 atoms, 21 k-points) on 16 vCPUs, summing to 6.6 min.", "r²SCAN DFPT permittivity and Born charges with their ground state (8 atoms, 45 k-points, further k-points of its own for the field's response): 24 s on 4 vCPUs (Intel Xeon Platinum 8375C).", "phonopy, phonon spectrum and thermal properties from given force constants (8 atoms): 2 s on 4 vCPUs (AMD EPYC).", "phonopy, phonon density of states from given force constants (8 atoms): 2 s on 4 vCPUs (AMD EPYC).", "phonopy, phonon dispersion from given force constants (8 atoms): 2 s on 4 vCPUs (AMD EPYC).", "Together these used 2.0 vCPU-hours."]}}